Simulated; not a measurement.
{"formula": "Ti5NiSb2", "space_group": "I4/mcm", "property": "plasma frequency and Fermi velocity", "method": {"name": "r²SCAN", "program": "The DFT code and BoltzTraP2 26.3.1", "known_error": "In our tests on 28 metals, its plasma frequencies missed the measured ones by 13% in the median and were mostly too high, most of all in the magnets Fe and FeSn, at 1.7 and 2.6 times the measured."}, "notes": ["BoltzTraP2 interpolated the bands from 1292 irreducible k-points. The sums over the Fermi surface are at 300 K, without spin–orbit coupling. The plasma frequency is Drude's, unscreened. All electrons are taken to have one mean free path λ, which isn't calculated. Correlations that make electrons heavier are left out.", "These are the figures of the magnetic order that is given, and can change much with that order."], "caution": "The crystal's structure or ground state is in some doubt; see the notes after the results.", "structure": {"cell": {"a": 10.415, "c": 5.09}, "sites": [["Ti", "4b", 0, 0.5, 0.25], ["Ti", "16k", 0.0711, 0.2061, 0], ["Ni", "4a", 0, 0, 0.25], ["Sb", "8h", 0.1639, 0.6639, 0]], "relaxed_in": "r²SCAN", "starting_structure": "a calculated one, made by putting other elements into a structure from the Materials Project or the Crystallography Open Database and relaxing it with the learned potential PET-OMat"}, "values": {"plasma_frequency_eV": 2.07, "rms_fermi_velocity_1e5_m_per_s": 1.73, "resistivity_times_mean_free_path_1e-16_ohm_m2": 22.5, "lowest_plasma_frequency_eV": 1.64, "highest_plasma_frequency_eV": 2.74, "resistivity_times_mean_free_path_along_best_axis_1e-16_ohm_m2": 14.1, "resistivity_times_mean_free_path_along_worst_axis_1e-16_ohm_m2": 32.1, "spin_polarisation_of_current_percent": 1}, "ground_state": {"method": "r²SCAN", "program": "dft", "energy_above_hull_meV_per_atom": 15, "magnetic_order": "ferromagnetic"}, "notes_on_the_results": {"notes": ["The plasma frequency is 1.64 eV in the ab plane and 2.74 along c, with a root mean square of 2.07.", "The resistivity times λ is 32.1 × 10⁻¹⁶ Ω m² in the ab plane and 14.1 along c, with a harmonic mean of 22.5.", "The mean plasma frequency is 1.47 eV for the majority spin and 1.46 eV for the minority spin, which add in squares. In these sums the two spins have 0.33 and 0.61 states per eV and atom, with root-mean-square velocities of 2.08 and 1.52 × 10⁵ m/s. With one relaxation time, the current's spin polarisation is 1%, in favour of the majority spin.", "The remaining notes are on the crystal's structure and ground state.", "DFT often gives a metal weak moments that the real one lacks, so this one's may not be real."]}, "run_times": {"this_property": ["r²SCAN single point with band energies, 12 runs (16 atoms, 320 k-points, spin-polarised): from 31 s (bands at 42 k-points) to 1.9 min (bands at 320 k-points) on 16 vCPUs (AMD EPYC), summing to 16 min.", "BoltzTraP2, band interpolation and Boltzmann transport, 5 runs (16 atoms): from 5 s (24 bands, 42 irreducible k-points) to 27 s (25 bands, 1,292 irreducible k-points) on 4 vCPUs (AMD EPYC), summing to 59 s.", "Together these used 4.3 vCPU-hours."]}}